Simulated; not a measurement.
{"formula": "WO2(TeO3)", "space_group": "Cc", "property": "Seebeck coefficient against doping and temperature", "of": {"carriers": "electrons"}, "method": {"name": "Boltzmann equation at a constant relaxation time, on HSE06's bands with spin–orbit coupling, as our own script fitted them to its levels and r²SCAN's", "program": "The DFT code and BoltzTraP2 26.3.1", "known_error": "In our only tests with gaps over 1 eV in r²SCAN, on three oxides and TiCoSb, whose gaps reach 2.2 eV, it fell short of all 14 measured coefficients, typically by a third."}, "notes": ["BoltzTraP2 interpolated the bands from 308 k-points that symmetry leaves distinct, and misses further points near the edges by about 1 meV.", "Each mass is that of one parabolic band with as many electrons and the same conductivity or Seebeck coefficient.", "While one sign of carrier conducts, the coefficient depends on how the relaxation time changes with energy, and not on its length. The second set of values has scattering in proportion to the density of states, which in doped crystals missed measurements by more, nearly always falling short, and sometimes had the wrong sign.", "Doping only moves the Fermi level in the static crystal's bands, which is crude at 10²¹ per cm³. Phonon drag and polarons are left out, and whether the crystal can be so doped or so heated isn't calculated.", "The remaining notes are on the crystal's structure and ground state.", "The gap in r²SCAN is typically 20 to 30% too narrow, by our tests."], "caution": "Some of these results are doubtful; see the notes after them.", "structure": {"cell": {"a": 8.432, "b": 6.628, "c": 7.568, "beta": 110.94}, "sites": [["W", "4a", 0, 0.0067, 0], ["Te", "4a", 0.0165, 0.4672, 0.7432], ["O", "4a", 0.0249, 0.2836, 0.5506], ["O", "4a", 0.2176, 0.0424, 0.0532], ["O", "4a", 0.2494, 0.446, 0.8841], ["O", "4a", 0.4468, 0.2216, 0.3912], ["O", "4a", 0.4859, 0.4298, 0.7228]], "relaxed_in": "r²SCAN", "starting_structure": "a calculated one from the Alexandria database"}, "values": {"net_doping_per_cm3": [1e+18, 1e+19, 1e+20, 1e+21], "seebeck_coefficient_microvolt_per_K": {"300 K": [-674, -477, -293, -140], "600 K": [-774, -576, -379, -185], "900 K": [-802, -603, -405, -205]}, "seebeck_coefficient_with_scattering_by_density_of_states_microvolt_per_K": {"300 K": [-538, -342, -163, -105], "600 K": [-716, -518, -328, -183], "900 K": [-790, -592, -396, -214]}, "seebeck_coefficient_by_axis_microvolt_per_K": {"best conducting": {"300 K": [-698, -501, -314, -148], "600 K": [-784, -586, -388, -190], "900 K": [-806, -607, -409, -207]}, "second": {"300 K": [-605, -408, -223, -94], "600 K": [-730, -532, -337, -163], "900 K": [-789, -591, -394, -207]}, "third": {"300 K": [-614, -418, -236, -89], "600 K": [-712, -514, -317, -126], "900 K": [-746, -548, -350, -152]}}, "conductivity_over_relaxation_time_1e18_per_ohm_m_s": {"300 K": [0.013, 0.13, 1.3, 11], "600 K": [0.012, 0.12, 1.1, 11], "900 K": [0.011, 0.11, 1.1, 11]}, "conductivity_over_relaxation_time_by_axis_1e18_per_ohm_m_s": {"best conducting": {"300 K": [0.029, 0.29, 2.9, 29], "600 K": [0.029, 0.29, 2.9, 29], "900 K": [0.028, 0.28, 2.8, 28]}, "second": {"300 K": [0.0072, 0.071, 0.62, 3.4], "600 K": [0.0038, 0.038, 0.36, 2.9], "900 K": [0.0031, 0.031, 0.31, 2.8]}, "third": {"300 K": [0.0036, 0.035, 0.32, 1.9], "600 K": [0.0019, 0.019, 0.18, 1.4], "900 K": [0.0013, 0.013, 0.13, 1.1]}}, "fermi_level_above_the_conduction_band_bottom_eV": {"300 K": [-0.12, -0.06, 0.0, 0.08], "600 K": [-0.32, -0.2, -0.08, 0.06], "900 K": [-0.54, -0.36, -0.18, 0.02]}, "conductivity_mass_in_electron_masses": {"300 K": [2.1, 2.1, 2.2, 2.5], "600 K": [2.4, 2.4, 2.5, 2.6], "900 K": [2.6, 2.6, 2.6, 2.7]}, "seebeck_mass_in_electron_masses": {"300 K": [4.0, 4.1, 4.5, 5.5], "600 K": [4.4, 4.4, 4.4, 4.2], "900 K": [3.6, 3.6, 3.6, 3.3]}, "highest_power_factor_over_relaxation_time_1e10_W_per_m_K2_s": {"300 K": 22, "600 K": 38, "900 K": 44}, "doping_at_that_power_factor_per_cm3": {"300 K": 9e+20, "600 K": 1e+21, "900 K": 1e+21}, "seebeck_coefficient_at_that_power_factor_microvolt_per_K": {"300 K": -145, "600 K": -185, "900 K": -205}, "gap_of_these_bands_eV": 3.56}, "ground_state": {"method": "r²SCAN", "program": "dft", "energy_above_hull_meV_per_atom": 47, "magnetic_order": "none"}, "notes_on_the_results": {"notes": ["The bands are r²SCAN's, corrected by a fit to HSE06's own levels at 39 k-points. Near the edges the fit misses a point that is left out of it by about 4 meV, on average.", "The bands have a gap of 3.56 eV, against a gap of 2.70 eV in r²SCAN with spin–orbit coupling.", "Within 0.3 eV of their bottom, the conduction bands have minima at the zone-boundary point k = (1, 0, 0) (one valley) and at the zone-boundary point k = (0.5, 0.5, 0) (2 valleys, in one spin–orbit branch, 0.06 eV higher). Here k is in the reciprocal axes of the conventional cell. Valleys with a barrier of under 15 meV between them count as one. Where the coupling parts the spins, a valley that is named for a point may lie beside it.", "The values without an axis are for grains of all orientations side by side. In so low a symmetry the axes are the conductivity's principal ones, which are found anew at each doping and temperature. It can conduct under 5% as well along the third as it does at best, so the coefficient there is of little use.", "The highest power factor is sought among the dopings of 10¹⁷ to 10²¹ per cm³ that give the coefficient the carriers' own sign, and leave the Fermi level within 0.5 eV of the gap. At 600 and 900 K it is still rising at one of those limits."]}, "run_times": {"this_property": ["r²SCAN+SOC single point with band energies, 7 runs (14 atoms, 48 k-points): from 15 s (bands at 8 k-points) to 68 s (bands at 95 k-points) on 16 vCPUs (Intel Xeon), summing to 4.7 min.", "Gaussian-process model of a hybrid's correction to the bands, 3 runs: 2 to 3 s each on 4 vCPUs (AMD EPYC), summing to 8 s.", "HSE06+SOC single point with band energies, 2 runs (14 atoms, 18 k-points, light settings): 1.7 min (bands at 13 k-points) and 3.7 min (bands at 18 k-points) on 16 vCPUs.", "BoltzTraP2, band interpolation and Boltzmann transport (14 atoms, 20 bands, 308 irreducible k-points): 10 s on 4 vCPUs (AMD EPYC).", "BoltzTraP2, band interpolation and search for valleys (14 atoms, 20 bands, 308 irreducible k-points): 4 s on 4 vCPUs (AMD EPYC).", "Together these used 2.7 vCPU-hours."]}}